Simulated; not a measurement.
{"formula": "Ca2Zn3Ga5", "space_group": "P-4m2", "property": "orbital make-up of the electronic states", "method": {"name": "r²SCAN, with Löwdin's projections of the states", "program": "our DFT code", "known_error": "In our tests on 61 crystals, our DFT code and VASP agreed within 0.05 eV on a centre and 1 point on a share nine times in ten, but another choice of orbitals often changes a share by 10 to 60% of itself, and typically moves a centre by 0.1 eV, or by 0.3 for an early metal's d and 0.7 for a metal's p."}, "notes": ["Our DFT code projects the states on free atoms' orbitals, made orthogonal by Löwdin's method, and our own script averages over energy, so counts and shares are approximate.", "A shell's centre is the mean energy of the middle 80% of its filled states, over all its element's atoms, and its marks are the means around their 10% and 90% points. Its count includes its share of the bonds, so a formally empty shell has one too.", "In our tests against measurement (in arXiv:1505.05245 and arXiv:2007.11150), r²SCAN put the d states of Zn and Cd 1.6 to 3.2 eV too high.", "Energies are from the Fermi level, and states are counted down to −17 eV. A shell may have gaps between its marks, so its centre is a mean and needn't be a level. Weight in a distant band can pull a mark far out, and the centre too.", "Densities of states are of both spins, and are converged to about 5%, except beside narrow peaks and in dips. Those at the Fermi level are averaged over about 0.1 eV, so beside a steep edge they take in its tail.", "The rest of the states lies in shells that aren't named, such as most elements' outer s, or in no orbital, as between the atoms. Most metals' empty p shells aren't projected on, so their neighbours' counts and shares take in part of that weight.", "The empty d shell of Ca is projected on for the shares, and not for the counts.", "The d shell of Ca is wide enough to take in part of the neighbours' states, so its weight at the Fermi level can be too high."], "structure": {"cell": {"a": 4.15, "c": 11.032}, "sites": [["Ca", "2g", 0, 0.5, 0.2436], ["Zn", "1a", 0, 0, 0], ["Zn", "2g", 0, 0.5, 0.8658], ["Ga", "1b", 0.5, 0.5, 0], ["Ga", "1c", 0.5, 0.5, 0.5], ["Ga", "1d", 0, 0, 0.5], ["Ga", "2g", 0, 0.5, 0.6437]], "relaxed_in": "r²SCAN", "starting_structure": "a calculated one from the Alexandria database"}, "values": {"filled_shells": {"Zn 3d": {"electrons_per_atom": 10.0, "centre_eV": -7.51, "lower_mark_eV": -7.9, "upper_mark_eV": -7.0}, "Ga 4s": {"electrons_per_atom": 1.2, "centre_eV": -6.44, "lower_mark_eV": -10.0, "upper_mark_eV": -2.1}, "Ga 4p": {"electrons_per_atom": 2.6, "centre_eV": -3.26, "lower_mark_eV": -8.0, "upper_mark_eV": -0.6}}, "states_at_the_fermi_level_per_eV_per_atom": 0.3, "mean_states_per_eV_per_atom_in_ranges_from_the_fermi_level": {"−1.5 to 0 eV": 0.38, "−0.3 to 0 eV": 0.31, "0 to 0.3 eV": 0.27, "0 to 1.5 eV": 0.23}, "shares_at_the_fermi_level_percent": {"Ga 4p": 48, "Ca 3d": 21, "Ga 4s": 7, "Zn 3d": 1, "the rest": 23}, "states_at_the_fermi_level_per_eV_per_atom_of_its_element": {"Ca 3d": 0.31, "Zn 3d": 0.01, "Ga 4s": 0.041, "Ga 4p": 0.28}}, "ground_state": {"method": "r²SCAN", "program": "our DFT code", "energy_above_hull_meV_per_atom": 33, "magnetic_order": "none"}, "notes_on_the_results": {"notes": ["Within 1.5 eV of the Fermi level the density of states, per eV and atom and averaged over about 0.1 eV, is highest (0.47) at −0.90 eV. Within 1.5 eV of the Fermi level it is lowest (0.18) at +0.50 eV.", "The remaining notes are on the crystal's structure and ground state.", "Another structure of this formula, one from Alexandria in space group Ibam, lies 24 meV per atom below the crystal."]}, "run_times": {"this_property": ["Our DFT code, r²SCAN single point with density of states, 2 runs (10 atoms, 324 k-points, 1,536-point k-mesh for the density of states): 42 to 48 s each on 16 vCPUs (Intel Xeon).", "Of these, the runs added for the analysis of the shells (methods run: r²SCAN) used 13 vCPU-minutes.", "Of these, the runs added for the analysis of the Fermi level (methods run: r²SCAN) used 11 vCPU-minutes.", "A calculation may also rest on runs that weren't added for it."]}}